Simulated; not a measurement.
{"formula": "Pr5Si3", "space_group": "I4/mcm", "property": "relaxed structure and formation energy", "method": {"name": "r²SCAN", "program": "our DFT code", "known_error": "On compounds of trivalent lanthanides with 4f in the core in our tests, it missed measured volumes by 1.5% and five formation enthalpies by 0.1 eV per atom on average. Its competing phases and elements may have used one too. Put on one zero, their energies agreed within 0.13 meV per atom in nine of ten, but about one magnetic run in fifty ended in another state."}, "notes": ["A learned potential took the relaxation's first steps, and DFT finished it. No distortion of lower symmetry was looked for, except any that an order of spins or orbitals brings, so the crystal may be unstable against one.", "The hull is built from a list of measured and predicted phases of these elements, in the same method. Most of those were relaxed by a learned potential and then loosely by DFT, which in a few left the potential's cell as it was.", "The states at the Fermi level are averaged over about 0.1 eV.", "A label such as Pr1 counts that element's sites, in the structure's order.", "The formation energy is relative to double hcp Pr and diamond Si.", "Pr is calculated as trivalent, with its 4f electrons held in the core, so their moment and levels are left out. Its PAW file is pslibrary's, regenerated with an added f projector that was set by agreement with VASP.", "Holding 4f in the core leaves false steps in formation energy from one lanthanide to the next. The energy above the hull mostly cancels these steps. A frozen 4f shell overstates the lanthanides' contraction. In our r²SCAN tests against measured cells, insulators' volumes were typically 2% too large with Pr or Nd and 1 to 2% too small with Dy to Tm, against 0.5% too large with Y, La or Lu.", "r²SCAN can give a metal moments that are too large, or that the real one lacks, and can choose the wrong order."], "caution": "Some of these results are doubtful; see the notes after them.", "values": {"formation_energy_eV_per_atom": -0.652, "energy_above_hull_meV_per_atom": 0, "band_gap_eV": 0.0, "states_at_fermi_level_per_eV_per_atom": 0.61, "unenhanced_sommerfeld_coefficient_mJ_per_K2_per_mol_of_atoms": 1.44, "density_g_per_cm3": 5.98, "volume_Å3_per_atom": 27.38, "magnetic_order_without_4f_moments": "ferromagnetic", "kind_of_order_is_decided_in_this_method": true, "net_moment_without_4f_moments_μB_per_formula_unit": 0.95, "dimensions_of_bonding": 3, "is_polar": false, "nearest_neighbours_Å": {"Si–Si": 2.52, "Pr–Si": 3.11}, "neighbours": {"Pr1": "6 Si (4 at 3.19 and 2 at 3.51 Å) and 8 Pr at 3.56 Å", "Pr2": "5 Si (1 at 3.11, 2 at 3.12 and 2 at 3.25 Å) and 11 Pr at 3.33 to 4.11 Å", "Si1": "10 Pr (8 at 3.25 and 2 at 3.51 Å)", "Si2": "1 Si at 2.52 Å and 8 Pr (2 at 3.11, 4 at 3.12 and 2 at 3.19 Å)"}, "lowest_mixture_of_other_formulas": [{"formula": "Pr3Si2", "space_group": "P4/mbm", "share_of_atoms": 0.938, "formation_energy_eV_per_atom": -0.69, "structure_is_from": "the Materials Project"}, {"formula": "Pr", "share_of_atoms": 0.062}], "energy_above_that_mixture_meV_per_atom": -6}, "measured": ["The measured magnetic order is ferromagnetic, down to 3 K, by magnetisation and heat capacity, on a single crystal (Legl et al., Physica B: Condensed Matter, 2009). The calculation holds the 4f electrons of Pr in the core, and so leaves out their moments.", "The measured Curie temperature is 43 K, by magnetisation and heat capacity, on a single crystal (Legl et al., Physica B: Condensed Matter, 2009). The calculation holds the 4f electrons of Pr in the core, and so leaves out their moments.", "The measured direction of the moments is in the basal plane, down to 3 K, by magnetisation, on a single crystal (Legl et al., Physica B: Condensed Matter, 2009). The calculation holds the 4f electrons of Pr in the core, and so leaves out their moments.", "A real order can be non-collinear, or repeat over a longer distance than any of the few arrangements that are calculated.", "Measured: band gap 0 eV (metallic, no gap)."], "structure": {"cell": {"a": 7.902, "c": 14.034}, "sites": [["Pr", "4c", 0, 0, 0], ["Pr", "16l", 0.1779, 0.6779, 0.146], ["Si", "4a", 0, 0, 0.25], ["Si", "8h", 0.3871, 0.8871, 0]], "relaxed_in": "r²SCAN", "before_relaxation": {"source": "a calculated one from the Materials Project", "space_group": "I4/mcm", "cell": {"a": 7.893, "c": 13.959}, "sites": [["Pr", "4c", 0, 0, 0], ["Pr", "16l", 0.1782, 0.6782, 0.146], ["Si", "4a", 0, 0, 0.25], ["Si", "8h", 0.3855, 0.8855, 0]]}}, "notes_on_the_results": {"notes": ["Its only moments lie outside the 4f shells of Pr. The real crystal's order would be set by the 4f moments, which are left out.", "Learned potentials relaxed some other structures of this formula and put them higher, and DFT didn't calculate them, so one may still be lower. The nearest is in space group P6_3/mcm, and is estimated to lie about 15 meV per atom higher.", "The relaxed crystal is itself among the listed phases, one from the Materials Project, and the Materials Project or the COD lists a sample in its space group."]}, "run_times": {"relaxation_and_ground_state": ["Our DFT code, r²SCAN single point, 2 runs (16 atoms): 10 s (5×5×5 k-mesh, light settings) and 38 s (3×3×3 k-mesh, spin-polarised) on 4 vCPUs (AMD EPYC).", "Our DFT code, r²SCAN single point, 6 runs (spin-polarised): from 12 s (16 atoms, 128 k-points, light settings) to 1.7 min (64 atoms, 50 k-points) on 16 vCPUs (AMD EPYC), summing to 3.7 min.", "Our DFT code, r²SCAN relaxation, 2 runs (spin-polarised): 22 s (16 atoms, 5×5×5 k-mesh, 5 steps) and 33 s (32 atoms, 75 k-points, 3 steps) on 16 vCPUs (AMD EPYC).", "Our DFT code, r²SCAN single point, 6 runs (spin-polarised, light settings): from 27 s (16 atoms, 5×5×5 k-mesh) to 4.9 min (32 atoms, 64 k-points) on 16 vCPUs (AMD EPYC), summing to 14 min.", "Our DFT code, r²SCAN single point with band energies (16 atoms, 200 k-points, bands at 70 k-points, spin-polarised): 55 s on 16 vCPUs (Intel Xeon).", "Together these used 5.3 vCPU-hours."]}}